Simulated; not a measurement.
{"material": "amorphous SiO₂/largely crystalline HfO₂ with an oxide layer of 75% Ti and 25% Te", "family": "dipole layers between amorphous silica and largely crystalline hafnia", "design": {"dopant": "Ti", "codopant": "Te", "share": 25}, "added_cations_1e14_per_cm2": {"Te": 1.81, "Ti": 5.44}, "method": "Learned potentials made this structure. NEP89 quenched the two films, and PET-MAD relaxed them, and then, with every mass set to 25 u, melted the middle of the stack at 5000 K, held it at 3200 K for 4.5 ps, cooled it to 1400 K in 9 ps and then to 100 K, and relaxed it. r²SCAN at 500 eV (PAW, Γ point, dipole correction) then relaxed it for up to 12 steps, towards 0.12 eV/Å. Atoms tagged 0 stayed where the potentials put them, and those tagged 2 moved as one body. The undoped stacks' and crystalline oxides' values were calculated beforehand in the DFT code, with the same PAW files. A threshold shift is the vacuum step of a blank, which is the same stack with a layer of HfO₂, less this stack's.", "check_against_measurements": "This method missed its check: for six elements, differences between mean shifts were 0.32 V off, where 0.25 was allowed and predicting no change gives 0.44. That supports a large change's direction, and not its size. The other quantities are unchecked. No measured shift was compared for Te. Measured with Ti alone, in other stacks: about +0.25 V for 1 nm of its oxide (Maeng et al., Applied Physics Letters 96, 082905, 2010).", "limits": "There is no silicon channel, gate metal or fixed charge, and the layer was put at the interface by hand. The potentials have no explicit long-range electrostatics. PET-MAD's energies favour large dipoles more than r²SCAN's do, so it probably exaggerates differences between layers. The slab's free faces can set its gap. The melt's height is fixed by an assumed volume for each oxide, which the added thickness mostly repeats.", "note": "This is one small glass. Its step scatters from glass to glass by 0.6 to 1.2 V, depending on the layer, so only the mean of many is a prediction. A state's shares are as the DFT code divides it among the atoms, and another division would give other shares.", "zero_of_the_shifts": "The blank only adds HfO₂ to HfO₂, which should shift nothing, yet its vacuum step lies 0.26 ± 0.05 V from that of the stack with no layer, for an unknown cause. So the zero of these shifts is unsure by about that much, and those from the blank were mostly more negative than the measured ones.", "threshold_shift_of_all_cells_V": {"mean": -0.373, "standard_error": 0.063, "cells": 126, "mean_from_the_stack_with_no_layer": -0.104}, "r2SCAN": {"vacuum_step_hafnia_less_silica_eV": -1.091, "slab_gap_eV": 2.883, "highest_filled_state_shares": {"O": 0.93, "Si": 0.0, "Hf": 0.05, "Ti": 0.01, "Te": 0.01}, "lowest_empty_state_shares": {"O": 0.2, "Si": 0.0, "Hf": 0.02, "Ti": 0.78, "Te": 0.0}, "threshold_shift_V": -0.536, "largest_force_left_eV_per_angstrom": 0.101, "dopants": {"Te": {"effective_coordination_number": 2.94, "oxygen_bond_angstrom": 1.883, "share_of_its_oxygens_on_Si": 0.0, "share_of_its_oxygens_on_Hf": 0.83}, "Ti": {"effective_coordination_number": 4.18, "oxygen_bond_angstrom": 1.853, "share_of_its_oxygens_on_Si": 0.29, "share_of_its_oxygens_on_Hf": 0.57}}, "Si_O_Si_bridges": 44, "oxygens_on_one_Si": 8, "O_O_bonds": 0}, "structure_from_the_learned_potentials": {"cell_angstrom": [10.5, 10.5, 29.0], "elements": "O O O Si O Si Si Si O O O O O O Si O Si Si O O O O O O Si O Si O O Si Si Si O Si O O O Si Si O O O O O O O O Si O O O Si O Si O O O O O O Si O Si O Si O Si O Si O Si O O O O O O O Hf O O O O O O Hf Hf Hf O Hf O Hf O O Hf O O O O O O O O O O Hf O O Hf O O O O Hf O Hf Hf O O O O Hf O Hf O O Hf O O O Hf Hf O O Hf Hf Hf Hf O Hf Hf O O Hf O O O Ti O O O O O O O Ti Te Te O O O Ti Ti O O Ti O Ti", "tags": "101000111111111001111000110001010101111100111011101011100000001001110000112112112122122211111222121211211222112211112222212112211111212222212221111111111111111111111111", "positions_angstrom": [[5.583, 7.966, 11.356], [4.009, 0.845, 5.636], [1.137, 6.72, 17.783], [4.506, 9.771, 5.751], [3.148, 3.468, 6.104], [2.521, 4.906, 6.7], [3.341, 5.052, 9.647], [9.385, 2.922, 9.116], [3.276, 9.338, 11.23], [9.821, 5.93, 10.615], [5.4, 2.764, 16.255], [9.495, 3.144, 12.915], [1.833, 5.352, 10.082], [8.272, 6.868, 12.544], [5.809, 1.503, 11.908], [4.399, 2.02, 7.997], [7.486, 9.611, 5.943], [4.165, 2.139, 9.573], [4.83, 2.471, 12.742], [2.832, 1.32, 9.988], [7.327, 1.808, 12.328], [7.993, 0.663, 5.802], [10.472, 0.589, 6.186], [8.596, 8.468, 5.529], [4.901, 9.405, 11.118], [7.224, 6.247, 10.28], [9.773, 7.464, 6.084], [3.448, 8.718, 5.04], [9.188, 4.302, 8.214], [2.075, 9.98, 12.161], [3.411, 1.947, 6.699], [8.562, 6.911, 10.9], [0.634, 7.739, 5.195], [1.443, 1.81, 10.715], [2.069, 1.305, 7.357], [1.18, 8.888, 12.957], [1.193, 6.433, 12.312], [8.185, 3.145, 11.98], [0.859, 6.426, 10.744], [8.441, 3.101, 10.393], [2.666, 6.396, 5.992], [0.243, 10.16, 8.582], [8.983, 8.316, 10.072], [3.774, 3.598, 10.095], [2.849, 0.393, 13.253], [9.349, 5.873, 6.012], [5.502, 9.82, 9.653], [1.669, 7.438, 13.476], [0.987, 7.858, 9.944], [8.902, 1.745, 8.08], [5.537, 1.804, 10.34], [9.834, 4.478, 6.725], [4.441, 5.938, 10.396], [7.339, 5.723, 13.333], [0.371, 2.513, 9.704], [1.863, 9.152, 6.88], [10.144, 7.732, 7.661], [6.03, 9.548, 5.17], [9.42, 3.087, 5.92], [0.948, 4.583, 6.874], [9.185, 1.55, 6.48], [3.348, 5.159, 8.057], [5.733, 6.851, 10.196], [7.209, 9.273, 7.506], [2.166, 7.961, 5.766], [7.279, 4.433, 12.351], [10.31, 8.59, 9.059], [9.628, 1.207, 17.664], [1.078, 0.036, 7.242], [4.611, 9.432, 7.349], [5.838, 8.989, 8.304], [5.655, 7.423, 8.692], [7.386, 3.11, 18.073], [3.797, 6.233, 18.653], [1.716, 4.323, 23.907], [2.402, 4.643, 16.395], [10.164, 4.397, 15.992], [4.155, 0.814, 23.957], [9.619, 2.877, 14.859], [7.967, 1.16, 19.949], [1.751, 2.576, 21.951], [3.412, 4.763, 13.604], [1.715, 0.823, 23.904], [6.967, 7.818, 23.908], [1.598, 2.479, 18.061], [5.592, 4.317, 22.434], [0.344, 4.32, 22.432], [8.26, 6.066, 23.532], [0.798, 4.326, 20.155], [6.139, 2.446, 19.512], [5.074, 5.346, 15.967], [2.083, 5.82, 19.897], [7.769, 5.212, 14.826], [4.157, 4.316, 23.958], [5.592, 0.815, 22.435], [9.405, 0.819, 23.96], [3.158, 8.822, 18.538], [1.753, 9.568, 21.95], [0.322, 0.851, 20.21], [9.408, 4.318, 23.957], [6.222, 8.201, 17.226], [0.762, 9.464, 18.04], [9.724, 2.571, 22.142], [3.081, 0.972, 16.844], [6.545, 5.67, 17.876], [8.259, 9.566, 23.533], [9.729, 9.571, 22.144], [4.476, 2.566, 22.144], [6.788, 9.753, 19.677], [6.098, 4.309, 20.326], [7.002, 6.069, 21.948], [9.727, 6.068, 22.138], [3.292, 4.42, 20.438], [3.44, 2.96, 16.872], [6.039, 7.842, 20.169], [9.841, 7.778, 18.7], [8.258, 2.568, 23.535], [4.477, 9.565, 22.142], [7.003, 9.562, 21.951], [6.967, 4.32, 23.904], [1.717, 7.817, 23.901], [0.998, 0.748, 16.947], [1.753, 6.065, 21.945], [6.566, 0.982, 16.24], [3.05, 2.339, 14.867], [4.477, 6.066, 22.142], [0.341, 0.822, 22.434], [8.589, 9.103, 19.292], [5.582, 0.725, 20.428], [0.352, 1.428, 15.235], [1.857, 9.741, 19.841], [2.442, 2.701, 19.935], [9.409, 7.816, 23.954], [1.072, 6.887, 14.894], [0.344, 7.817, 22.429], [5.595, 7.815, 22.435], [3.008, 6.065, 23.53], [3.007, 2.568, 23.533], [4.157, 7.815, 23.958], [6.974, 6.06, 19.827], [3.008, 9.564, 23.532], [7.001, 2.566, 21.952], [6.964, 0.817, 23.904], [6.812, 4.21, 16.417], [0.978, 0.376, 11.347], [3.28, 7.492, 13.577], [6.287, 0.459, 18.069], [3.186, 3.017, 13.169], [3.645, 7.37, 16.144], [5.842, 6.34, 13.537], [8.86, 6.242, 19.433], [4.264, 2.782, 18.722], [9.101, 7.604, 16.778], [5.503, 10.446, 12.19], [1.829, 2.798, 11.956], [3.364, 0.38, 15.036], [7.57, 8.176, 15.859], [9.478, 2.051, 19.319], [0.833, 7.787, 20.242], [2.945, 0.78, 20.102], [7.817, 2.479, 15.485], [0.962, 5.613, 16.222], [4.254, 6.16, 14.369], [7.927, 10.012, 15.79], [5.116, 0.115, 15.178], [2.306, 8.293, 17.076], [2.054, 9.61, 15.766], [4.914, 6.661, 17.385]]}, "structure_after_r2SCAN": {"cell_angstrom": [10.5, 10.5, 29.0], "elements": "O O O Si O Si Si Si O O O O O O Si O Si Si O O O O O O Si O Si O O Si Si Si O Si O O O Si Si O O O O O O O O Si O O O Si O Si O O O O O O Si O Si O Si O Si O Si O Si O O O O O O O Hf O O O O O O Hf Hf Hf O Hf O Hf O O Hf O O O O O O O O O O Hf O O Hf O O O O Hf O Hf Hf O O O O Hf O Hf O O Hf O O O Hf Hf O O Hf Hf Hf Hf O Hf Hf O O Hf O O O Ti O O O O O O O Ti Te Te O O O Ti Ti O O Ti O Ti", "tags": "101000111111111001111000110001010101111100111011101011100000001001110000112112112122122211111222121211211222112211112222212112211111212222212221111111111111111111111111", "positions_angstrom": [[5.631, 8.025, 11.363], [4.009, 0.845, 5.636], [1.413, 7.129, 17.811], [4.506, 9.771, 5.751], [3.148, 3.468, 6.104], [2.521, 4.906, 6.7], [3.387, 5.096, 9.652], [9.4, 2.932, 9.119], [3.35, 9.488, 11.294], [9.879, 5.968, 10.628], [5.665, 3.026, 16.262], [9.597, 3.277, 12.936], [1.88, 5.364, 10.118], [8.36, 6.975, 12.517], [5.923, 1.568, 11.888], [4.399, 2.02, 7.997], [7.486, 9.611, 5.943], [4.234, 2.192, 9.574], [4.946, 2.564, 12.693], [2.878, 1.434, 10.014], [7.428, 1.888, 12.349], [7.993, 0.663, 5.802], [10.472, 0.589, 6.186], [8.596, 8.468, 5.529], [4.969, 9.473, 11.135], [7.258, 6.288, 10.292], [9.773, 7.464, 6.084], [3.448, 8.718, 5.04], [9.188, 4.302, 8.214], [2.178, 10.184, 12.223], [3.411, 1.947, 6.699], [8.614, 6.953, 10.88], [0.634, 7.739, 5.195], [1.495, 1.946, 10.737], [2.069, 1.305, 7.357], [1.313, 9.078, 13.027], [1.272, 6.605, 12.293], [8.277, 3.237, 12.016], [0.917, 6.476, 10.737], [8.499, 3.158, 10.422], [2.666, 6.396, 5.992], [0.243, 10.16, 8.582], [9.023, 8.348, 10.057], [3.924, 3.673, 10.088], [2.951, 0.653, 13.267], [9.349, 5.873, 6.012], [5.528, 9.842, 9.642], [1.785, 7.598, 13.452], [1.039, 7.878, 9.893], [8.902, 1.745, 8.08], [5.619, 1.826, 10.315], [9.834, 4.478, 6.725], [4.44, 6.028, 10.412], [7.457, 5.848, 13.338], [0.404, 2.563, 9.687], [1.863, 9.152, 6.88], [10.144, 7.732, 7.661], [6.03, 9.548, 5.17], [9.42, 3.087, 5.92], [0.948, 4.583, 6.874], [9.185, 1.55, 6.48], [3.348, 5.159, 8.057], [5.763, 6.895, 10.214], [7.209, 9.273, 7.506], [2.166, 7.961, 5.766], [7.366, 4.526, 12.402], [10.336, 8.599, 9.043], [9.913, 1.68, 17.698], [1.078, 0.036, 7.242], [4.611, 9.432, 7.349], [5.838, 8.989, 8.304], [5.655, 7.423, 8.692], [7.675, 3.544, 18.14], [4.072, 6.716, 18.644], [2.025, 4.843, 23.929], [2.632, 5.024, 16.28], [10.372, 4.696, 16.043], [4.464, 1.334, 23.979], [9.826, 3.172, 14.889], [8.261, 1.651, 19.972], [2.06, 3.096, 21.972], [3.611, 4.916, 13.544], [2.024, 1.343, 23.926], [7.277, 8.337, 23.93], [1.894, 2.941, 18.038], [5.902, 4.837, 22.456], [0.653, 4.84, 22.454], [8.57, 6.586, 23.554], [1.09, 4.83, 20.146], [6.401, 2.964, 19.567], [5.242, 5.563, 16.024], [2.377, 6.317, 19.925], [7.968, 5.412, 14.824], [4.467, 4.836, 23.98], [5.901, 1.335, 22.457], [9.714, 1.339, 23.982], [3.433, 9.272, 18.608], [2.062, 10.088, 21.972], [0.618, 1.406, 20.225], [9.717, 4.838, 23.979], [6.479, 8.495, 17.004], [1.038, 9.911, 18.098], [10.033, 3.091, 22.164], [3.331, 1.356, 16.858], [6.806, 6.054, 17.872], [8.568, 10.086, 23.555], [10.038, 10.091, 22.166], [4.785, 3.086, 22.166], [7.111, 10.258, 19.732], [6.373, 4.821, 20.354], [7.312, 6.588, 21.97], [10.036, 6.588, 22.16], [3.58, 4.906, 20.444], [3.706, 3.347, 16.838], [6.334, 8.353, 20.179], [10.121, 8.242, 18.708], [8.567, 3.088, 23.556], [4.786, 10.085, 22.164], [7.313, 10.082, 21.973], [7.276, 4.84, 23.926], [2.026, 8.337, 23.923], [1.253, 1.162, 16.984], [2.063, 6.585, 21.967], [6.764, 1.223, 16.204], [3.269, 2.635, 14.858], [4.787, 6.586, 22.163], [0.651, 1.341, 22.456], [8.882, 9.576, 19.275], [5.873, 1.238, 20.445], [0.599, 1.764, 15.249], [2.153, 10.229, 19.868], [2.714, 3.192, 19.933], [9.718, 8.336, 23.976], [1.153, 7.09, 14.862], [0.654, 8.337, 22.451], [5.905, 8.335, 22.456], [3.318, 6.585, 23.552], [3.316, 3.087, 23.555], [4.466, 8.335, 23.98], [7.236, 6.565, 19.822], [3.318, 10.084, 23.554], [7.31, 3.086, 21.974], [7.274, 1.336, 23.926], [7.042, 4.499, 16.459], [1.045, 0.53, 11.41], [3.394, 7.605, 13.568], [6.581, 0.786, 18.055], [3.323, 3.172, 13.109], [3.868, 7.713, 16.142], [5.973, 6.48, 13.573], [9.12, 6.722, 19.454], [4.545, 3.271, 18.701], [9.378, 8.011, 16.798], [5.627, 10.51, 12.18], [1.907, 2.975, 11.936], [3.55, 0.683, 15.05], [7.902, 8.475, 15.745], [9.746, 2.557, 19.322], [1.103, 8.28, 20.273], [3.224, 1.278, 20.114], [8.067, 2.729, 15.57], [1.143, 5.943, 16.278], [4.377, 6.305, 14.388], [8.165, 10.316, 15.693], [5.287, 0.367, 15.158], [2.616, 8.655, 17.154], [2.286, 9.948, 15.834], [5.188, 6.994, 17.326]]}, "run_times": ["melt and quench of 2 cells with the learned potential PET-MAD, 64 runs (168 atoms): 2,744 to 5,994 s each on 4 vCPUs (AMD EPYC, Intel Xeon).", "r²SCAN relaxation, 128 runs (168 atoms): 97 to 1,153 s each on 16 vCPUs (AMD EPYC, Intel Xeon).", "HSE06 single point, 4 runs (168 atoms): 422 to 689 s each on 16 vCPUs (AMD EPYC, Intel Xeon)."]}